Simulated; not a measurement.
{"formula": "C10H8O8Zn", "space_group": "C2/c", "property": "spin–orbit splittings at the band edges", "method": {"name": "r²SCAN with spin–orbit coupling", "program": "dft", "known_error": "In our tests on 11 semiconductors with no atom heavier than tellurium, r²SCAN's split-off energies were typically 5% under the measured ones (in Carrier and Wei, arXiv:cond-mat/0403409), while its gaps are usually too narrow, and its spin splittings have had only one test against measurement (Sakano et al., arXiv:1205.3005)."}, "notes": ["The bands, and so the gap, were made self-consistent with spin–orbit coupling, with no atom moved.", "The crystal has an inversion, which with time reversal keeps every level twofold, so no band's spins are split.", "Coordinates of k are in the reciprocal axes of the conventional cell.", "The remaining notes are on the crystal's structure and ground state.", "The gap in r²SCAN+rVV10 is typically 20 to 30% too narrow, by our tests."], "structure": {"cell": {"a": 15.095, "b": 5.841, "c": 11.788, "beta": 100.93}, "sites": [["Zn", "4e", 0, 0.1604, 0.25], ["H", "8f", 0.0134, 0.5138, 0.1192], ["H", "8f", 0.0382, 0.2925, 0.0562], ["H", "8f", 0.1314, 0.1011, 0.6041], ["H", "8f", 0.2207, 0.2785, 0.2], ["C", "8f", 0.0985, 0.187, 0.8671], ["C", "8f", 0.1736, 0.3469, 0.8874], ["C", "8f", 0.1978, 0.0431, 0.5962], ["C", "8f", 0.2444, 0.152, 0.1464], ["C", "8f", 0.2453, 0.3504, 0.4654], ["O", "8f", 0.0274, 0.2272, 0.9063], ["O", "8f", 0.04, 0.3581, 0.1335], ["O", "8f", 0.109, 0.0099, 0.8083], ["O", "8f", 0.1666, 0.4668, 0.4558]], "relaxed_in": "r²SCAN+rVV10", "starting_structure": "a measured one from the Crystallography Open Database"}, "values": {"r²SCAN_gap_without_the_coupling_eV": 2.25, "r²SCAN_gap_with_the_coupling_eV": 2.25, "valence_top_at": "zone-boundary point k = (1, 0, 0)", "conduction_bottom_at": "Γ", "valence_spin_splitting_meV": 0, "valence_spin_splitting_coefficient_α_eV_Å": 0, "conduction_spin_splitting_meV": 0, "conduction_spin_splitting_coefficient_α_eV_Å": 0}, "ground_state": {"method": "r²SCAN+rVV10", "program": "dft", "energy_above_hull_meV_per_atom": 200, "magnetic_order": "none"}, "notes_on_the_results": {"notes": ["Without the coupling, neither edge is a threefold level that lies clear of the other bands, so no split-off energy is given."]}, "run_times": {"this_property": ["r²SCAN single point, 2 runs (54 atoms): 8 s (24 k-points) and 20 s (108 k-points) on 16 vCPUs (AMD EPYC).", "r²SCAN single point with band energies, 3 runs (54 atoms, 24 k-points): from 14 s (bands at 11 k-points) to 19 s (bands at 22 k-points) on 16 vCPUs (AMD EPYC), summing to 50 s.", "r²SCAN+SOC single point with band energies (54 atoms, 24 k-points, with a search for the band edges over many further k-points): 39 s on 16 vCPUs (AMD EPYC).", "Together these used 31 vCPU-minutes."]}}